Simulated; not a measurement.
{"material": "amorphous SiO₂/largely crystalline HfO₂ with an oxide layer of 50% Gd and 50% Ho", "family": "dipole layers between amorphous silica and largely crystalline hafnia", "design": {"dopant": "Ho", "codopant": "Gd", "share": 50}, "added_cations_1e14_per_cm2": {"Gd": 3.63, "Ho": 3.63}, "method": "Learned potentials made this structure. NEP89 quenched the two films, and PET-MAD relaxed them, and then, with every mass set to 25 u, melted the middle of the stack at 5000 K, held it at 3200 K for 4.5 ps, cooled it to 1400 K in 9 ps and then to 100 K, and relaxed it. r²SCAN in VASP at 420 eV (PAW, Γ point, dipole correction) then relaxed it for up to 12 steps, towards 0.12 eV/Å. Atoms tagged 0 stayed where the potentials put them, and those tagged 2 moved as one body. A threshold shift is the vacuum step of a blank, which is the same stack with a layer of HfO₂, less this stack's. The learned potential is poor for open 4f shells, so it melted Y in place of Gd, and only the DFT relaxation tells the two apart. There Gd is trivalent, with its 4f electrons held in the core, so their levels are left out of the gap. The learned potential is poor for open 4f shells, so it melted Y in place of Ho, and only the DFT relaxation tells the two apart. There Ho is trivalent, with its 4f electrons held in the core, so their levels are left out of the gap. Our DFT code has no PAW file of Eu, Gd or Yb with 4f in the core, so VASP calculated these cells. The undoped ones are our DFT code's.", "check_against_measurements": "This method missed its check: for six elements, differences between mean shifts were 0.32 V off, where 0.25 was allowed and predicting no change gives 0.44. That supports a large change's direction, and not its size. The other quantities are unchecked. Measured with Gd alone, in other stacks: about −0.35 V from a cap of unknown dose, though +0.11 V without the gate's silicon overlayer (Caraveo-Frescas et al., Applied Physics Letters, 2012). No measured shift was compared for Ho.", "limits": "There is no silicon channel, gate metal or fixed charge, and the layer was put at the interface by hand. The potentials have no explicit long-range electrostatics. PET-MAD's energies favour large dipoles more than r²SCAN's do, so it probably exaggerates differences between layers. The slab's free faces can set its gap. The melt's height is fixed by an assumed volume for each oxide, which the added thickness mostly repeats.", "note": "This is one small glass. Its step scatters from glass to glass by 0.6 to 1.2 V, depending on the layer, so only the mean of many is a prediction. A state's shares are of its weight inside VASP's PAW spheres, and another division would give other shares.", "caution": "Some of these results are doubtful; see the notes after them.", "zero_of_the_shifts": "The blank only adds HfO₂ to HfO₂, which should shift nothing, yet its vacuum step lies 0.26 ± 0.05 V from that of the stack with no layer, for an unknown cause. So the zero of these shifts is unsure by about that much, and those from the blank were mostly more negative than the measured ones.", "threshold_shift_of_all_cells_V": {"mean": -0.358, "standard_error": 0.07, "cells": 127, "mean_from_the_stack_with_no_layer": -0.099}, "r2SCAN": {"vacuum_step_hafnia_less_silica_eV": -1.546, "slab_gap_eV": 4.356, "highest_filled_state_shares": {"O": 0.93, "Si": 0.0, "Hf": 0.01, "Ho": 0.05, "Gd": 0.01}, "lowest_empty_state_shares": {"O": 0.15, "Si": 0.0, "Hf": 0.85, "Ho": 0.0, "Gd": 0.0}, "threshold_shift_V": 0.118, "largest_force_left_eV_per_angstrom": 0.1, "dopants": {"Gd": {"effective_coordination_number": 5.02, "oxygen_bond_angstrom": 2.254, "share_of_its_oxygens_on_Si": 0.37, "share_of_its_oxygens_on_Hf": 0.58}, "Ho": {"effective_coordination_number": 4.98, "oxygen_bond_angstrom": 2.221, "share_of_its_oxygens_on_Si": 0.36, "share_of_its_oxygens_on_Hf": 0.43}}, "Si_O_Si_bridges": 43, "oxygens_on_one_Si": 10, "O_O_bonds": 0}, "structure_from_the_learned_potentials": {"cell_angstrom": [10.5, 10.5, 29.0], "elements": "O Si Si Si O O O Si O O O Si Si O Si O Si Si Si O Si O O Si O O O Si Si O O O O O Si O O Si O O Si O O O O Si O O Si O O O O Si O Si O O O Si Si O O Si O O O O O O O O O O O O O O O Hf O O O Hf O O O Hf O O Hf O Hf O O O O Hf O O O Hf O O Hf O O Hf Hf Hf O O O Hf O Hf O O O O O Hf Hf Hf Hf O O O Hf Hf O O Hf O O O Hf Hf Hf O Hf O O O O Ho O O Gd O Ho Gd O O O Gd Ho Ho Gd O O O O O", "tags": "00111100000110111001000110100110001110100111110011010100111110001101111012212111111212121221211121122221122121122121221212122111122212221121222111111111111111111111", "positions_angstrom": [[3.377, 3.662, 5.775], [4.443, 4.417, 6.758], [7.066, 6.464, 8.94], [3.271, 9.483, 16.339], [7.778, 6.598, 12.475], [3.371, 5.959, 14.208], [4.053, 10.207, 8.223], [3.452, 9.07, 7.22], [10.32, 10.194, 5.588], [0.429, 7.787, 6.871], [9.6, 4.135, 7.086], [5.229, 9.405, 12.313], [4.425, 0.801, 14.518], [0.727, 4.237, 5.131], [6.768, 3.841, 10.607], [4.518, 9.939, 10.969], [0.174, 7.484, 11.219], [1.226, 7.245, 8.22], [0.24, 4.218, 8.205], [10.482, 9.232, 18.005], [5.361, 7.169, 6.703], [0.87, 9.965, 8.043], [9.397, 2.346, 5.097], [7.904, 7.876, 11.485], [0.911, 1.303, 9.794], [4.699, 8.564, 6.316], [7.832, 0.916, 11.751], [9.644, 3.925, 5.499], [10.428, 0.563, 8.718], [4.255, 8.235, 12.874], [9.006, 0.296, 9.45], [4.219, 6.012, 6.636], [7.773, 5.666, 7.73], [6.551, 6.678, 5.711], [4.818, 0.231, 9.554], [5.156, 3.603, 10.852], [10.39, 3.671, 9.657], [0.819, 9.331, 6.543], [8.573, 9.141, 19.8], [2.749, 7.837, 8.058], [1.814, 3.294, 5.977], [7.818, 7.519, 9.91], [0.528, 2.77, 12.03], [8.57, 9.192, 16.092], [2.996, 0.552, 13.894], [4.15, 7.374, 14.277], [6.019, 4.172, 6.366], [0.948, 5.666, 8.316], [7.708, 1.018, 10.158], [6.431, 0.232, 9.47], [9.992, 1.498, 7.465], [1.316, 7.729, 12.319], [1.41, 1.772, 5.567], [3.967, 3.246, 9.754], [2.364, 9.515, 6.092], [7.235, 5.285, 6.221], [5.582, 7.401, 14.927], [4.158, 1.673, 9.608], [0.636, 7.747, 9.685], [0.98, 2.771, 10.523], [8.801, 5.321, 12.354], [4.112, 3.984, 8.283], [5.928, 7.349, 8.231], [10.37, 1.303, 5.883], [6.621, 5.272, 9.889], [7.833, 4.107, 11.833], [1.483, 3.366, 7.575], [9.403, 8.509, 11.643], [6.772, 8.896, 12.062], [7.409, 2.602, 9.77], [2.476, 3.465, 10.352], [8.346, 4.826, 5.104], [1.468, 3.827, 14.759], [3.344, 5.29, 22.085], [10.342, 0.039, 22.082], [8.522, 1.422, 20.099], [6.842, 7.817, 21.895], [5.328, 4.773, 16.426], [1.647, 6.677, 20.212], [3.379, 7.919, 19.781], [6.63, 1.479, 17.951], [3.122, 4.019, 17.857], [3.333, 1.24, 18.316], [10.343, 3.816, 23.471], [3.628, 9.118, 17.892], [8.591, 2.522, 23.842], [10.276, 4.227, 18.193], [1.593, 1.153, 22.365], [5.54, 0.054, 13.505], [5.092, 7.775, 23.85], [3.344, 3.815, 23.468], [5.03, 9.214, 20.04], [5.094, 1.152, 22.365], [7.15, 4.04, 18.093], [8.676, 6.401, 16.618], [8.142, 2.034, 14.901], [3.341, 2.564, 21.881], [10.191, 7.716, 16.554], [1.213, 6.171, 16.45], [1.597, 4.962, 23.902], [3.343, 0.037, 22.079], [8.593, 6.408, 22.382], [1.592, 2.522, 23.836], [5.189, 1.377, 20.198], [1.543, 5.425, 18.395], [8.593, 10.219, 23.899], [10.344, 5.292, 22.089], [6.789, 8.041, 19.822], [10.342, 9.072, 23.477], [1.493, 0.197, 18.425], [1.696, 9.227, 19.85], [5.093, 2.521, 23.837], [10.335, 2.567, 21.884], [8.634, 5.411, 18.595], [5.093, 4.961, 23.9], [10.372, 8.165, 19.868], [10.334, 7.819, 21.896], [8.59, 7.776, 23.857], [10.255, 0.448, 13.79], [6.842, 2.565, 21.882], [8.605, 3.953, 20.106], [8.592, 1.155, 22.367], [6.942, 2.735, 19.743], [5.095, 6.404, 22.378], [6.844, 3.814, 23.47], [8.508, 6.661, 20.248], [5.08, 6.655, 20.255], [1.605, 3.936, 19.918], [5.096, 0.134, 18.578], [3.343, 9.07, 23.474], [6.845, 5.29, 22.087], [1.594, 10.217, 23.896], [10.314, 2.802, 19.726], [5.092, 10.217, 23.897], [1.59, 7.776, 23.849], [8.595, 4.963, 23.903], [5.048, 5.295, 18.356], [3.254, 2.772, 19.7], [6.843, 9.07, 23.476], [5.051, 3.848, 19.732], [1.593, 6.405, 22.379], [6.844, 0.037, 22.082], [3.341, 7.815, 21.894], [10.412, 1.406, 18.184], [0.241, 7.939, 14.706], [6.69, 2.969, 16.183], [10.342, 6.746, 18.495], [6.6, 9.279, 18.06], [1.35, 9.569, 13.739], [1.563, 1.423, 20.196], [3.412, 4.061, 15.574], [6.972, 7.754, 16.414], [6.693, 6.62, 18.324], [10.035, 5.961, 11.425], [1.848, 10.217, 16.378], [8.578, 0.017, 18.057], [10.31, 2.694, 13.989], [1.057, 5.961, 14.144], [8.158, 0.179, 13.721], [4.828, 2.31, 14.984], [4.577, 10.436, 15.973], [3.119, 8.347, 15.187], [3.403, 6.511, 18.303], [9.539, 4.865, 13.708]]}, "structure_after_r2SCAN": {"cell_angstrom": [10.5, 10.5, 29.0], "elements": "O Si Si Si O O O Si O O O Si Si O Si O Si Si Si O Si O O Si O O O Si Si O O O O O Si O O Si O O Si O O O O Si O O Si O O O O Si O Si O O O Si Si O O Si O O O O O O O O O O O O O O O Hf O O O Hf O O O Hf O O Hf O Hf O O O O Hf O O O Hf O O Hf O O Hf Hf Hf O O O Hf O Hf O O O O O Hf Hf Hf Hf O O O Hf Hf O O Hf O O O Hf Hf Hf O Hf O O O O Ho O O Gd O Ho Gd O O O Gd Ho Ho Gd O O O O O", "tags": "00111100000110111001000110100110001110100111110011010100111110001101111012212111111212121221211121122221122121122121221212122111122212221121222111111111111111111111", "positions_angstrom": [[3.377, 3.662, 5.775], [4.443, 4.417, 6.758], [7.061, 6.452, 8.929], [3.12, 9.212, 16.047], [7.772, 6.551, 12.453], [3.271, 5.71, 13.895], [4.053, 10.207, 8.223], [3.452, 9.07, 7.22], [10.32, 10.194, 5.588], [0.429, 7.787, 6.871], [9.6, 4.135, 7.086], [5.194, 9.254, 12.169], [4.328, 0.593, 14.338], [0.727, 4.237, 5.131], [6.714, 3.821, 10.564], [4.52, 9.907, 10.876], [0.145, 7.356, 11.142], [1.226, 7.245, 8.22], [0.24, 4.218, 8.205], [10.326, 9.028, 17.68], [5.361, 7.169, 6.703], [0.87, 9.965, 8.043], [9.397, 2.346, 5.097], [7.926, 7.813, 11.447], [0.913, 1.285, 9.805], [4.699, 8.564, 6.316], [7.749, 0.887, 11.698], [9.644, 3.925, 5.499], [10.428, 0.563, 8.718], [4.188, 8.046, 12.564], [9.008, 0.301, 9.45], [4.219, 6.012, 6.636], [7.773, 5.666, 7.73], [6.551, 6.678, 5.711], [4.834, 0.243, 9.511], [5.113, 3.618, 10.854], [10.374, 3.643, 9.641], [0.819, 9.331, 6.543], [8.407, 8.892, 19.429], [2.749, 7.837, 8.058], [1.814, 3.294, 5.977], [7.874, 7.476, 9.872], [0.51, 2.78, 12.018], [8.408, 8.995, 15.734], [2.928, 0.367, 13.66], [4.059, 7.122, 13.922], [6.019, 4.172, 6.366], [0.948, 5.666, 8.316], [7.682, 1.014, 10.109], [6.439, 0.225, 9.379], [9.992, 1.498, 7.465], [1.341, 7.478, 12.19], [1.41, 1.772, 5.567], [3.945, 3.246, 9.743], [2.364, 9.515, 6.092], [7.235, 5.285, 6.221], [5.52, 7.086, 14.491], [4.178, 1.681, 9.606], [0.574, 7.748, 9.639], [0.968, 2.762, 10.514], [8.745, 5.244, 12.294], [4.112, 3.984, 8.283], [5.928, 7.349, 8.231], [10.37, 1.303, 5.883], [6.59, 5.271, 9.876], [7.753, 4.05, 11.808], [1.483, 3.366, 7.575], [9.434, 8.432, 11.643], [6.76, 8.811, 11.954], [7.36, 2.598, 9.715], [2.456, 3.457, 10.341], [8.346, 4.826, 5.104], [1.346, 3.692, 14.693], [3.18, 5.039, 21.717], [10.179, -0.212, 21.714], [8.36, 1.19, 19.745], [6.679, 7.566, 21.526], [5.201, 4.622, 16.131], [1.49, 6.432, 19.861], [3.216, 7.687, 19.443], [6.428, 1.283, 17.627], [3.004, 3.811, 17.537], [3.162, 1.004, 17.981], [10.18, 3.565, 23.102], [3.43, 8.875, 17.607], [8.428, 2.271, 23.474], [10.127, 4.021, 17.861], [1.429, 0.902, 21.996], [5.479, -0.163, 13.409], [4.929, 7.524, 23.482], [3.18, 3.564, 23.099], [4.861, 8.97, 19.699], [4.931, 0.901, 21.996], [6.983, 3.835, 17.809], [8.538, 6.182, 16.32], [8.104, 1.859, 14.846], [3.178, 2.312, 21.513], [10.027, 7.518, 16.26], [1.08, 6.066, 16.187], [1.433, 4.711, 23.533], [3.179, -0.214, 21.711], [8.43, 6.157, 22.014], [1.429, 2.271, 23.467], [5.026, 1.13, 19.85], [1.391, 5.208, 18.07], [8.43, 9.968, 23.53], [10.18, 5.041, 21.721], [6.621, 7.822, 19.474], [10.179, 8.821, 23.109], [1.336, -0.037, 18.098], [1.529, 8.988, 19.516], [4.93, 2.27, 23.468], [10.172, 2.316, 21.515], [8.482, 5.194, 18.276], [4.93, 4.71, 23.532], [10.209, 7.945, 19.529], [10.171, 7.568, 21.528], [8.427, 7.525, 23.488], [10.2, 0.394, 13.645], [6.678, 2.314, 21.514], [8.463, 3.713, 19.761], [8.429, 0.904, 21.999], [6.778, 2.505, 19.411], [4.932, 6.153, 22.01], [6.681, 3.563, 23.102], [8.342, 6.426, 19.912], [4.912, 6.409, 19.906], [1.453, 3.69, 19.559], [4.926, -0.101, 18.237], [3.18, 8.819, 23.106], [6.682, 5.039, 21.718], [1.431, 9.966, 23.527], [10.167, 2.581, 19.374], [4.928, 9.966, 23.528], [1.427, 7.525, 23.48], [8.431, 4.712, 23.534], [4.883, 5.076, 18.063], [3.1, 2.536, 19.345], [6.68, 8.819, 23.108], [4.892, 3.597, 19.404], [1.43, 6.154, 22.01], [6.68, -0.214, 21.714], [3.177, 7.564, 21.525], [10.293, 1.204, 17.838], [0.098, 7.767, 14.439], [6.557, 2.806, 15.939], [10.175, 6.523, 18.185], [6.423, 9.064, 17.733], [1.228, 9.436, 13.506], [1.401, 1.18, 19.848], [3.348, 3.836, 15.26], [6.807, 7.503, 16.067], [6.536, 6.395, 18.013], [9.931, 5.868, 11.3], [1.692, 9.939, 16.037], [8.405, -0.162, 17.701], [10.202, 2.599, 13.925], [1.006, 5.806, 13.959], [8.114, -0.001, 13.647], [4.74, 2.098, 14.79], [4.425, 10.207, 15.778], [3.066, 8.084, 14.887], [3.249, 6.288, 17.974], [9.497, 4.768, 13.624]]}, "notes_on_the_results": {"known_limit": "Where our DFT code holds a lanthanide's 4f shell in the core, it uses pslibrary's PAW files with an added f projector. That projector was set by agreement with VASP, so a repeat in VASP isn't wholly independent. "}, "run_times": ["melt and quench of 2 cells with the learned potential PET-MAD, 64 runs (164 atoms): 2,110 to 5,670 s each on 4 vCPUs (AMD EPYC, Intel Xeon).", "r²SCAN relaxation in VASP, 128 runs (164 atoms): 1,532 to 10,243 s each on 16 vCPUs (AMD EPYC, Intel Xeon).", "HSE06 single point in VASP, 4 runs (164 atoms): 1,679 to 2,540 s each on 16 vCPUs (AMD EPYC, Intel Xeon)."]}